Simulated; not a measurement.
{"formula": "GdVO3", "space_group": "Pnma", "property": "a calculation that gave no result", "of": {"calculation": "a core-hole calculation", "settings": {"element": "O", "functional": "r2scan+u"}}, "method": {"name": "a core-hole calculation in r²SCAN+U, for the crystal as relaxed in r²SCAN+U (U = 1 eV on V)", "program": "dft"}, "notes": ["The remaining notes are on the crystal's structure and ground state.", "In our tests on oxides, the gap in r²SCAN with a U missed measured ones by 0.5 eV on average, and was about as often too wide as too narrow.", "r²SCAN+U can choose the wrong magnetic order, or give one to a crystal that really has none."], "structure": {"cell": {"a": 5.701, "b": 7.59, "c": 5.331}, "sites": [["Gd", "4c", 0.0675, 0.25, 0.4822], ["V", "4a", 0, 0, 0], ["O", "4c", 0.4626, 0.25, 0.6054], ["O", "8d", 0.1918, 0.5531, 0.6988]], "relaxed_in": "r²SCAN+U (U = 1 eV on V)", "starting_structure": "a calculated one from the Materials Project"}, "ground_state": {"method": "r²SCAN+U", "program": "dft", "energy_above_hull_meV_per_atom": 0, "magnetic_order": "ferrimagnetic"}, "notes_on_the_results": {"notes": ["The DFT code gave no binding energy, since with the hole the supercell's moments or occupations changed by more than it allows for a hole."]}, "run_times": {"this_calculation": ["r²SCAN+U single point (20 atoms, 32 k-points, spin-polarised): 16 s on 4 vCPUs (AMD EPYC).", "PBEsol+U DFPT permittivity and Born charges with their ground state (20 atoms, 144 k-points, 576-point k-mesh for the field's response in a reduced basis, spin-polarised): 6.8 min on 16 vCPUs (AMD EPYC).", "pydefect, image-charge correction: 2 s on 4 vCPUs (AMD EPYC).", "r²SCAN+U ΔSCF core-level binding energy from a ground state and a core-hole run, with its final state rejected (80 atoms, 2×2×2 k-mesh, spin-polarised): 7.5 min on 16 vCPUs (AMD EPYC).", "Together these used 3.8 vCPU-hours."]}}